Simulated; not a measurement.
{"formula": "Ti2Mn2Ir2AlSi", "space_group": "P-4m2", "property": "orbital make-up of the electronic states", "method": {"name": "r²SCAN, with Löwdin's projections of the states", "program": "our DFT code", "known_error": "In our tests on 61 crystals, our DFT code and VASP agreed within 0.05 eV on a centre and 1 point on a share nine times in ten, but another choice of orbitals often changes a share by 10 to 60% of itself, and typically moves a centre by 0.1 eV, or by 0.3 for an early metal's d and 0.7 for a metal's p."}, "notes": ["Our DFT code projects the states on free atoms' orbitals, made orthogonal by Löwdin's method, and our own script averages over energy, so counts and shares are approximate.", "A shell's centre is the mean energy of the middle 80% of its filled states, over all its element's atoms, and its marks are the means around their 10% and 90% points. Its count includes its share of the bonds, so a formally empty shell has one too.", "Energies are from the Fermi level, and states are counted down to −12 eV, or −17 for Ti 3d, Al 3p and Si 3p. A shell may have gaps between its marks, so its centre is a mean and needn't be a level. Weight in a distant band can pull a mark far out, and the centre too.", "Densities of states are of both spins, and are converged to about 5%, except beside narrow peaks and in dips. Those at the Fermi level are averaged over about 0.1 eV, so beside a steep edge they take in its tail.", "The rest of the states lies in shells that aren't named, such as most elements' outer s, or in no orbital, as between the atoms. Most metals' empty p shells aren't projected on, so their neighbours' counts and shares take in part of that weight.", "These states are calculated without spin–orbit coupling, which would split Ir 5d.", "The remaining notes are on the crystal's structure and ground state.", "r²SCAN can give a metal moments that are too large, or that the real one lacks, and can choose the wrong order."], "caution": "The crystal's structure or ground state is in some doubt; see the notes after the results.", "structure": {"cell": {"a": 4.196, "c": 5.98}, "sites": [["Ti", "1a", 0, 0, 0], ["Ti", "1c", 0.5, 0.5, 0.5], ["Mn", "2g", 0, 0.5, 0.2554], ["Ir", "2g", 0, 0.5, 0.7463], ["Al", "1b", 0.5, 0.5, 0], ["Si", "1d", 0, 0, 0.5]], "relaxed_in": "r²SCAN", "starting_structure": "a calculated one from the Open Quantum Materials Database"}, "values": {"filled_shells": {"Ti 3d": {"electrons_per_atom": 2.9, "centre_eV": -2.85, "lower_mark_eV": -5.9, "upper_mark_eV": -1.0}, "Mn 3d": {"electrons_per_atom": 6.1, "centre_eV": -1.66, "lower_mark_eV": -4.3, "upper_mark_eV": -0.6}, "Ir 5d": {"electrons_per_atom": 8.0, "centre_eV": -4.06, "lower_mark_eV": -5.9, "upper_mark_eV": -2.0}, "Al 3p": {"electrons_per_atom": 2.5, "centre_eV": -3.93, "lower_mark_eV": -6.6, "upper_mark_eV": -1.5}, "Si 3p": {"electrons_per_atom": 3.0, "centre_eV": -4.85, "lower_mark_eV": -6.9, "upper_mark_eV": -1.9}}, "states_at_the_fermi_level_per_eV_per_atom": 0.062, "mean_states_per_eV_per_atom_in_ranges_from_the_fermi_level": {"−1.5 to 0 eV": 0.84, "−0.3 to 0 eV": 0.071, "0 to 0.3 eV": 0.23, "0 to 1.5 eV": 0.64}, "shares_at_the_fermi_level_percent": {"Mn 3d": 60, "Ti 3d": 22, "Ir 5d": 9, "Si 3p": 1, "Al 3p": 1, "the rest": 7}, "states_at_the_fermi_level_per_eV_per_atom_of_its_element": {"Ti 3d": 0.056, "Mn 3d": 0.15, "Ir 5d": 0.022, "Al 3p": 0.005, "Si 3p": 0.007}}, "ground_state": {"method": "r²SCAN", "program": "our DFT code", "energy_above_hull_meV_per_atom": 67, "magnetic_order": "ferromagnetic"}, "notes_on_the_results": {"notes": ["Within 1.5 eV of the Fermi level the density of states, per eV and atom and averaged over about 0.1 eV, is highest (1.86) at −0.95 eV. It stays above half of that from −1.23 to −0.63 eV. Within 1.5 eV of the Fermi level it is lowest (0.048) at −0.10 eV.", "The remaining notes are on the crystal's structure and ground state.", "In its magnetic order, a distortion strains the crystal by up to 0.2% and shifts atoms by up to 0.08 Å, which is averaged out in the structure that is given."]}, "run_times": {"this_property": ["Our DFT code, r²SCAN single point with density of states (16 atoms, 225 k-points, 1,600-point k-mesh for the density of states, spin-polarised): 3.0 min on 16 vCPUs (AMD EPYC)."]}}